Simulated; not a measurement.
{"formula": "AgCdF6", "space_group": "P-1", "property": "magnetic ordering temperature, exchange couplings and magnons", "method": {"name": "r²SCAN fit to collinear orders' energies, with a classical Monte Carlo", "program": "The DFT code and UppASD 6.0.2", "known_error": "Our tests had too few crystals with such spins to give its error."}, "notes": ["These values belong to the calculated collinear order, which may well not be the real one, and another order would have others.", "The couplings are from the energies of collinear orders, with the relaxed crystal held. 38 runs were made, in cells of up to 32 atoms. The k-meshes have 40 to 96 points.", "The model leaves out anisotropy, which can hold a collinear order against a small gain.", "The Curie–Weiss temperature is much rougher than an ordering temperature, and can have the wrong sign where couplings compete.", "A coupling's neighbours are the number of such pairs that an atom of its first site has, on average.", "With the same couplings, quantum spins S would have mean-field and Curie–Weiss temperatures (S + 1)/S times as large as these classical ones.", "The remaining notes are on the crystal's structure and ground state.", "r²SCAN can choose the wrong magnetic order, or give one to a crystal that really has none."], "caution": "Some of these results are doubtful; see the notes after them.", "values": {"neel_temperature_K": null, "mean_field_temperature_K": null, "curie_weiss_temperature_K": -14, "model_keeps_the_order": false, "magnon_bandwidth_meV": null, "mean_spins_with_what_they_induce_μB": {"Ag": 1.0}, "chief_couplings": [{"pair": "Ag–Ag", "distance_Å": 5.01, "neighbours": 2, "spins": "parallel", "J_meV": 0.07}, {"pair": "Ag–Ag", "distance_Å": 5.17, "neighbours": 2, "spins": "parallel", "J_meV": -0.05}, {"pair": "Ag–Ag", "distance_Å": 5.24, "neighbours": 2, "spins": "parallel", "J_meV": -0.43}, {"pair": "Ag–Ag", "distance_Å": 5.69, "neighbours": 2, "spins": "opposed", "J_meV": -0.56}, {"pair": "Ag–Ag", "distance_Å": 5.89, "neighbours": 2, "spins": "opposed", "J_meV": -0.25}, {"pair": "Ag–Ag", "distance_Å": 7.69, "neighbours": 2, "spins": "opposed", "J_meV": 0.13}, {"pair": "Ag–Ag", "distance_Å": 7.69, "neighbours": 2, "spins": "opposed", "J_meV": 0.09}, {"pair": "Ag–Ag", "distance_Å": 7.78, "neighbours": 2, "spins": "opposed", "J_meV": -0.77}, {"pair": "Ag–Ag", "distance_Å": 8.86, "neighbours": 2, "spins": "parallel", "J_meV": -0.02}]}, "structure": {"cell": {"a": 5.009, "b": 5.172, "c": 5.686, "alpha": 65.5, "beta": 63.89, "gamma": 61.99}, "sites": [["Ag", "1a", 0, 0, 0], ["Cd", "1h", 0.5, 0.5, 0.5], ["F", "2i", 0.0647, 0.7776, 0.7666], ["F", "2i", 0.2338, 0.5989, 0.2448], ["F", "2i", 0.39, 0.0748, 0.7664]], "relaxed_in": "r²SCAN", "starting_structure": "a calculated one from the Alexandria database"}, "ground_state": {"method": "r²SCAN", "program": "dft", "energy_above_hull_meV_per_atom": 29, "magnetic_order": "antiferromagnetic"}, "notes_on_the_results": {"notes": ["Some of its fitted couplings may be false, so none of these values can be relied on.", "They are fitted to E = −Σ J e·e over pairs of unit vectors, so a positive J favours parallel spins. There are 16 couplings, out to 9.2 Å, which take in those of longer bonds. Of the couplings, 7 are too small to tell from none, and taken as none. The fit misses the energies by 0.02 meV per spin, where those energies span 2.9 meV per spin. Divalent silver is like divalent copper, for which KCuF₃ came out over four times too warm, and it has hardly been tested here. One of the orders lies 0.11 meV per spin below the calculated order.", "All of one atom's couplings add up to: Ag +1.89 meV. In such a sum each counts as positive where it favours this order. In the model, parallel spins lie 2.7 meV per spin above this order, with the structure held.", "Cooled in UppASD, the model ends in a spiral or canted state, 0.33 meV per spin below this order. That gain is 26.0% of the cooled state's energy. In that state the Ag–Ag pairs at 5.24 Å that are parallel in this order have a mean cosine of −0.26, and the Ag–Ag pairs at 7.69 Å that are opposed in this order have a mean cosine of +0.66.", "In a classical Monte Carlo (UppASD) the cooled state orders at 5.3 K, against 9.7 K in mean field. Since that state isn't the collinear order that was calculated, neither of its temperatures is given as a value.", "The fit has strong couplings of opposite signs at about 7.7 Å. They may stand in for a longer bond that it lacks, in which case its ordering temperature and magnons may be far off.", "The remaining notes are on the crystal's structure and ground state.", "Without a U, the gap in r²SCAN of a compound with moments on an open d shell can be several times too narrow."]}, "run_times": {"this_property": ["r²SCAN single point, 38 runs (spin-polarised): from 9 s (16 atoms, 96 k-points) to 39 s (32 atoms, 48 k-points) on 16 vCPUs, summing to 12 min.", "UppASD, classical Heisenberg Monte Carlo temperature scan with the model's ground state (2 spins and 18 couplings per cell, supercells of some thousands of spins): 67 s on 16 vCPUs (AMD EPYC).", "Together these used 3.5 vCPU-hours."]}}